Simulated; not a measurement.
{"formula": "C7H6CoN4", "space_group": "C2/c", "property": "relaxed structure and formation energy", "method": {"name": "r²SCAN+rVV10", "program": "dft", "known_error": "On molecular and organic crystals with hydrogen in our tests, none with a Hubbard U, it put 14 formation energies 0.1 eV per atom below their measured enthalpies, and made volumes 5% too small, on average. Its competing phases and elements may have used one too. Put on one zero, their energies agreed within 0.13 meV per atom in nine of ten, but about one magnetic run in fifty ended in another state."}, "notes": ["The hull is built from a list of measured and predicted phases of these elements, in the same method. Most of those were relaxed by a learned potential and then loosely by DFT, which in a few left the potential's cell as it was.", "In our tests the cohesive energies of 22 transition metals missed by 0.4 eV per atom on average, and a compound carries its elements' errors in proportion.", "The formation energy leaves out zero-point energy, which matters with so much hydrogen.", "An organic compound can lie far above the hull and still keep, since its bonds change only over high barriers.", "The groups are judged by their atoms' distances, and leave out bonds to metals.", "A label such as C1 counts that element's sites, in the structure's order.", "The formation energy is relative to ferromagnetic fcc Co (lower in r²SCAN+rVV10 than its usual form), graphite, N₂ molecules and H₂ molecules.", "Our list of phases has no other structure of this formula, so none was compared.", "Without a U, the gap in r²SCAN+rVV10 of a compound with moments on an open d shell can be several times too narrow.", "r²SCAN+rVV10 can choose the wrong magnetic order, or give one to a crystal that really has none."], "structure": {"cell": {"a": 9.562, "b": 14.054, "c": 6.977, "beta": 117.82}, "sites": [["Co", "4e", 0, 0.0191, 0.25], ["C", "4e", 0, 0.7175, 0.25], ["C", "8f", 0.1463, 0.3415, 0.8224], ["C", "8f", 0.2139, 0.4027, -0.0003], ["C", "8f", 0.2458, 0.3492, 0.7279], ["N", "8f", 0.1347, 0.0902, 0.1579], ["N", "8f", 0.1553, 0.0569, 0.9901], ["H", "8f", 0.0114, 0.2357, 0.8819], ["H", "8f", 0.1761, 0.4198, 0.1197], ["H", "8f", 0.2363, 0.3161, 0.5826]], "relaxed_in": "r²SCAN+rVV10", "before_relaxation": {"source": "a measured one from the Crystallography Open Database", "space_group": "C2/c", "cell": {"a": 9.573, "b": 14.383, "c": 7.094, "beta": 117.79}, "sites": [["Co", "4e", 0, 0.0199, 0.25], ["C", "4e", 0, 0.7045, 0.25], ["C", "8f", 0.1509, 0.3492, 0.8251], ["C", "8f", 0.2191, 0.4029, 0.0032], ["C", "8f", 0.2435, 0.3528, 0.7269], ["N", "8f", 0.131, 0.0913, 0.1556], ["N", "8f", 0.1461, 0.0604, 0.9848], ["H", "8f", 0.0112, 0.264, 0.8966], ["H", "8f", 0.1796, 0.4129, 0.102], ["H", "8f", 0.224, 0.3217, 0.5988]]}}, "values": {"formation_energy_eV_per_atom": 0.053, "energy_above_hull_meV_per_atom": 230, "cohesive_energy_eV_per_atom": 5.07, "band_gap_eV": 2.14, "gap_is_direct": true, "least_direct_gap_eV": 2.14, "density_g_per_cm3": 1.64, "volume_Å3_per_atom": 11.52, "magnetic_order": "antiferromagnetic", "kind_of_order_is_decided_in_this_method": true, "net_moment_μB_per_formula_unit": 0.0, "covalent_groups_of_non_metals_per_formula_unit": {"C7H6N4": 1}, "dimensions_of_bonding": 2, "is_polar": false, "nearest_neighbours_Å": {"C–H": 1.08, "C–N": 1.34, "C–C": 1.39, "Co–N": 1.96}, "neighbours": {"Co": "4 N at 1.96 Å [CoN₄ tetrahedron, angles 102 to 119°]", "C1": "2 H at 1.09 Å (106° apart) and 2 C at 1.50 Å (C–C–C 113°)", "C2": "3 C (2 at 1.39 and 1 at 1.50 Å)", "C3 and C4": "1 H at 1.08 Å, 1 N at 1.34 to 1.35 Å and 1 C at 1.39 Å (N–C–C 110°)", "N1 and N2": "1 C at 1.34 to 1.35 Å, 1 N at 1.36 Å (C–N–N 108°) and 1 Co at 1.96 Å", "H1, H2 and H3": "1 C at 1.08 to 1.09 Å"}, "shortest_distances_of_other_pairs_Å": {"Co–Co": 3.53}, "lowest_mixture_of_other_formulas": [{"formula": "C3H6N6", "space_group": "P2_1/c", "share_of_atoms": 0.417, "formation_energy_eV_per_atom": -0.23}, {"formula": "C", "share_of_atoms": 0.306}, {"formula": "NH3", "space_group": "P2_13", "share_of_atoms": 0.222, "formation_energy_eV_per_atom": -0.365, "structure_is_from": "the Materials Project"}, {"formula": "Co", "share_of_atoms": 0.056}], "energy_above_that_mixture_meV_per_atom": 230}, "measured": ["Measured at 298 K: a = 9.573 Å, b = 14.383 Å, c = 7.094 Å and β = 117.79° (Timokhin et al., Crystal Growth & Design, 2015; COD 4513064). The relaxed volume is 4.0% smaller. In the measured cell, the relaxed fractional coordinates put every atom but H within 0.19 Å of its measured place, and every H within 0.42 Å. A measured place of H is often rough, above all where it was found with X-rays, which hardly see H and put it too near the atom that it is bonded to.", "Measured: volume 12.00 Å³/atom (298 K, diffraction)."], "notes_on_the_results": {"notes": ["DFT reaches this structure both by itself and after a learned potential has taken the relaxation's first steps. No distortion of lower symmetry was looked for, except any that an order of spins or orbitals brings, so the crystal may be unstable against one.", "The strongest bonds, judged by their lengths, form layers, and the shortest contact between those is H–H at 2.27 Å. Between atoms other than H it is C–C at 3.48 Å.", "The band gap is direct, at a point near k = (0.65, 0, −0.43). The conduction bands are as low at the zone-boundary point k = (1, 0, −0.5), to within 0.01 eV. Here k is in the reciprocal axes of the conventional cell."]}, "run_times": {"relaxation_and_ground_state": ["The learned potential PET-OMat, first guess at the structure, which DFT may not use (36 atoms): 13 s on 4 vCPUs (Intel Xeon).", "r²SCAN+rVV10 single point, 13 runs (spin-polarised): from 9 s (36 atoms, 24 k-points) to 14 s (72 atoms, 8 k-points, light settings) on 16 vCPUs (AMD EPYC), summing to 2.2 min.", "r²SCAN+rVV10 single point (36 atoms, 16 k-points, light settings): 11 s on 4 vCPUs (AMD EPYC).", "r²SCAN+rVV10 relaxation, 5 runs (36 atoms, spin-polarised): from 11 s (24 k-points, 2 steps) to 59 s (96 k-points, 5 steps) on 16 vCPUs (AMD EPYC), summing to 2.4 min.", "r²SCAN+rVV10 single point with band energies, 2 runs (36 atoms, 96 k-points, spin-polarised): 52 s (bands at 26 k-points) and 55 s (bands at 67 k-points) on 16 vCPUs (AMD EPYC).", "Together these used 1.8 vCPU-hours."]}}